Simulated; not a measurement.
{"formula": "TiTa2S6", "space_group": "C2/m", "property": "orbital make-up of the electronic states", "method": {"name": "r²SCAN+rVV10, with Löwdin's projections of the states", "program": "our DFT code", "known_error": "In our tests on 61 crystals, our DFT code and VASP agreed within 0.05 eV on a centre and 1 point on a share nine times in ten, but another choice of orbitals often changes a share by 10 to 60% of itself, and typically moves a centre by 0.1 eV, or by 0.3 for an early metal's d and 0.7 for a metal's p."}, "notes": ["Our DFT code projects the states on free atoms' orbitals, made orthogonal by Löwdin's method, and our own script averages over energy, so counts and shares are approximate.", "A shell's centre is the mean energy of the middle 80% of its filled states, over all its element's atoms, and its marks are the means around their 10% and 90% points. Its count includes its share of the bonds, so a formally empty shell has one too.", "Energies are from the Fermi level, and states are counted down to −17 eV. A shell may have gaps between its marks, so its centre is a mean and needn't be a level. Weight in a distant band can pull a mark far out, and the centre too.", "Densities of states are of both spins, and are converged to about 5%, except beside narrow peaks and in dips. Those at the Fermi level are averaged over about 0.1 eV, so beside a steep edge they take in its tail.", "The rest of the states lies in shells that aren't named, such as most elements' outer s, or in no orbital, as between the atoms. Most metals' empty p shells aren't projected on, so their neighbours' counts and shares take in part of that weight.", "These states are calculated without spin–orbit coupling, which would split Ta 5d."], "structure": {"cell": {"a": 15.539, "b": 3.375, "c": 7.171, "beta": 108.05}, "sites": [["Ti", "2a", 0, 0, 0], ["Ta", "4i", 0.3362, 0, 0.6692], ["S", "4i", 0.1647, 0, 0.0831], ["S", "4i", 0.168, 0, 0.5848], ["S", "4i", 0.4995, 0, 0.7548]], "relaxed_in": "r²SCAN+rVV10", "starting_structure": "a calculated one from the Alexandria database"}, "values": {"filled_shells": {"Ti 3d": {"electrons_per_atom": 2.7, "centre_eV": -3.45, "lower_mark_eV": null, "upper_mark_eV": -0.5}, "Ta 5d": {"electrons_per_atom": 3.7, "centre_eV": null, "lower_mark_eV": null, "upper_mark_eV": -0.9}, "S 3p": {"electrons_per_atom": 4.5, "centre_eV": -3.85, "lower_mark_eV": -5.8, "upper_mark_eV": -2.0}}, "states_at_the_fermi_level_per_eV_per_atom": 0.41, "mean_states_per_eV_per_atom_in_ranges_from_the_fermi_level": {"−1.5 to 0 eV": 0.19, "−0.3 to 0 eV": 0.37, "0 to 0.3 eV": 0.52, "0 to 1.5 eV": 0.57}, "shares_at_the_fermi_level_percent": {"Ta 5d": 46, "Ti 3d": 25, "S 3p": 24, "the rest": 5}, "states_at_the_fermi_level_per_eV_per_atom_of_its_element": {"Ti 3d": 0.93, "Ta 5d": 0.85, "S 3p": 0.15}}, "ground_state": {"method": "r²SCAN+rVV10", "program": "our DFT code", "energy_above_hull_meV_per_atom": 15, "magnetic_order": "none"}, "notes_on_the_results": {"notes": ["Part of Ta 5d lies far down, among the s bands, which pull its lower mark down to −10.9 eV, and can pull its centre too, which comes out at −4.48 eV, so neither is given as a value.", "Part of Ti 3d lies far down, among the s bands, which pull its lower mark down to −8.4 eV, so that isn't given as a value.", "Within 1.5 eV of the Fermi level the density of states, per eV and atom and averaged over about 0.1 eV, is highest (0.89) at the upper end of that range. Within 1.5 eV of the Fermi level it is lowest (0.065) at −0.95 eV."]}, "run_times": {"this_property": ["Our DFT code, r²SCAN+rVV10 single point with density of states (9 atoms, 605 k-points, 4,000-point k-mesh for the density of states): 53 s on 16 vCPUs (AMD EPYC)."]}}